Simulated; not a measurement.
{"formula": "BaV2O6·H2O", "space_group": "P2_12_12_1", "property": "the gap in a hybrid whose exact exchange follows the crystal's screening at every distance", "method": {"name": "a range-separated dielectric-dependent hybrid, starting from the crystal as relaxed in r²SCAN", "program": "dft", "run_in": "DD-RSH-CAM with spin–orbit coupling", "in_general": "DD-RSH-CAM (Chen et al., 2018, Phys. Rev. Materials 2, 073803) has full exact exchange at short range, and at long range a share 1/ε∞, by r²SCAN. Elements beyond Ni bring spin–orbit coupling, except beside some lanthanides. Zero-point motion is omitted. On 37 semiconductors without O or Cu, at measured cells, its mean error was 0.16 eV, and plain HSE06's 0.22. Many oxides' gaps are 0.5 to 1 eV too wide. The DFT code gives the permittivity, the screening and the levels. Our own scripts fit the range, and find the band edges, taking levels between the k-mesh's points from a like hybrid of shorter range.", "caveats": ["Where a band edge is made of d levels whose shell isn't full, DD-RSH-CAM's gap can be far too wide: by 1 to 3 eV in the monoxides from MnO to NiO (Liu et al., 2020, J. Phys.: Condens. Matter 32, 015502). In our tests it is 0.7 eV too wide in TiO₂, whose shell is empty, and in LiCoO₂, whose cobalt has no moment, it is 6.5 eV where HSE06 gives 4.2."]}, "notes": ["The DFT code calculated the crystal as relaxed in r²SCAN, with no atom moved, and made its orbitals self-consistent in the dielectric-dependent hybrid DD-RSH-CAM. Here its share of exact exchange falls from 100% at short range to 29.8% at long range, and the rest is PBE's. The share is half way down when two electrons are 0.36 Å apart.", "Where a band edge is made of d levels whose shell isn't full, DD-RSH-CAM's gap can be far too wide: by 1 to 3 eV in the monoxides from MnO to NiO (Liu et al., 2020, J. Phys.: Condens. Matter 32, 015502). In our tests it is 0.7 eV too wide in TiO₂, whose shell is empty, and in LiCoO₂, whose cobalt has no moment, it is 6.5 eV where HSE06 gives 4.2."], "values": {"band_gap_by_DD-RSH-CAM_in_eV": 6.82, "excess_of_the_least_direct_gap_over_the_band_gap_by_DD-RSH-CAM_in_eV": 0.03, "electronic_permittivity_by_r²SCAN": 3.36, "inverse_range_of_the_screening_in_Å⁻¹": 1.31}, "structure": {"cell": {"a": 7.39, "b": 8.996, "c": 9.797}, "sites": [["Ba", "4a", 0.237, 0.1051, 0.4737], ["V", "4a", 0.0308, 0.7708, 0.6769], ["V", "4a", 0.2215, 0.4971, 0.4918], ["O", "4a", 0.0075, 0.2373, 0.6607], ["O", "4a", 0.0558, 0.5956, 0.5911], ["O", "4a", 0.1023, 0.3818, 0.3954], ["O", "4a", 0.1051, 0.8598, 0.3353], ["O", "4a", 0.1419, 0.6041, 0.0848], ["O", "4a", 0.1573, 0.3734, 0.8896], ["O", "4a", 0.2139, 0.8733, 0.6705], ["H", "4a", 0.0156, 0.8719, 0.2628], ["H", "4a", 0.152, 0.7599, 0.3258]], "relaxed_in": "r²SCAN", "starting_structure": "one from the Crystallography Open Database (Avtamonova et al., Izvestiya Akademii Nauk SSSR, Neorganicheskie Materialy, 1988), to which we added H by geometry"}, "notes_on_the_results": {"notes": ["The share at long range is the inverse of the electronic permittivity, which by perturbation theory in r²SCAN is 3.36, the mean of the principal values 3.24, 3.33 and 3.50.", "The inverse range, μ = 1.31 Å⁻¹, is fitted to the screening, as calculated at 1468 wavevectors in the random-phase approximation on r²SCAN's bands.", "Band gap in DD-RSH-CAM, with spin–orbit coupling: 6.82 eV, indirect, from Γ to the zone-boundary point k = (0.5, 0.5, 0). The least direct gap is 6.85 eV, at Γ. Without the coupling the band gap is the same. The change that the coupling makes was found on a coarser k-mesh. Here k is in the reciprocal axes of the conventional cell."]}, "run_times": {"this_calculation": ["r²SCAN DFPT permittivity and Born charges with their ground state (48 atoms, 3×3×3 k-mesh, further k-points of its own for the field's response): 30 s on 16 vCPUs (AMD EPYC).", "RPA@r²SCAN dielectric matrix at one q-point with its ground state (48 atoms, 2 k-points, 2,717 empty bands, 100 eV screening cutoff): 2.5 min on 16 vCPUs (AMD EPYC).", "DD-RSH-CAM single point (48 atoms, 12 k-points): 4.7 min on 32 vCPUs (Intel Xeon).", "DD-RSH-CAM single point (48 atoms, 8 k-points): 3.1 min on 16 vCPUs (AMD EPYC).", "DD-RSH-CAM's screened stand-in single point with band energies (48 atoms, 12 k-points, bands at 7 k-points): 3.5 min on 32 vCPUs (AMD EPYC).", "DD-RSH-CAM's screened stand-in single point with band energies (48 atoms, 8 k-points, bands at 5 k-points): 7.9 min on 16 vCPUs (AMD EPYC).", "r²SCAN+SOC single point with band energies (48 atoms, 12 k-points, with a search for the band edges over many further k-points): 61 s on 16 vCPUs (AMD EPYC).", "DD-RSH-CAM+SOC single point (48 atoms, 8 k-points): 19 min on 32 vCPUs (AMD EPYC).", "DD-RSH-CAM's screened stand-in+SOC single point with band energies (48 atoms, 8 k-points, bands at 1 k-point): 1.8 h on 8 vCPUs (AMD EPYC).", "Together these used 33 vCPU-hours."]}}